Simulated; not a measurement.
{"formula": "BaAl4O7", "space_group": "Pnma", "property": "point defect", "of": {"defect": "F on O's site", "site": ["O", "4c", 0.3384, 0.25, 0.7082]}, "method": {"name": "r²SCAN supercell at one k-point, searched from several starting structures in PBEsol, corrected for its size, and set against HSE06's band edges", "program": "VASP 6.6.1, with our DFT code for the band edges and the permittivity, and pydefect 0.10.1 for the correction", "known_error": "Twenty donors' levels were 0.15 eV from measured ones on average, but the seven deeper than 0.1 eV were 0.4 off and the worst 1.4; formation energies were 0.5 eV off for Schottky and Frenkel pairs, nearly all in halides, and a like calculation of neutral oxygen vacancies was 0.8 eV off."}, "notes": ["The remaining notes are on the crystal's structure and ground state.", "The gap in r²SCAN is typically 20 to 30% too narrow, by our tests."], "caution": "Some of these results are doubtful; see the notes after them.", "structure": {"cell": {"a": 10.264, "b": 12.891, "c": 4.898}, "sites": [["Ba", "4c", 0.1664, 0.25, 0.2266], ["Al", "8d", 0.0922, 0.6319, 0.2937], ["Al", "8d", 0.1569, 0.0016, 0.7997], ["O", "4c", 0.3384, 0.25, 0.7082], ["O", "8d", 0.0693, 0.1162, 0.8024], ["O", "8d", 0.1097, 0.6134, 0.6454], ["O", "8d", 0.1899, 0.5312, 0.1453]], "relaxed_in": "r²SCAN", "starting_structure": "a calculated one from the Materials Project"}, "values": {"host_band_gap_eV": 6.03, "stable_charges": [1, -1], "further_charges_may_be_stable": true, "transition_levels": [{"charges": "+1/-1", "above_valence_band_eV": 5.35, "below_conduction_band_eV": 0.68}], "formation_energy_with_fermi_level_at_valence_band_top_eV": {"+1": -3.65, "-1": 7.05}, "formation_energy_with_fermi_level_in_mid_gap_eV": -0.64, "growth_for_these_energies": {"favours_the_defect": "most", "chemical_potentials_from_elements_at_0_K_eV": {"F": -5.68, "O": -5.5}, "in_equilibrium_with": ["the phases into which the crystal would decompose, in its place", "solid Ba₂Al₆O₁₁ (structure by analogy)", "solid Ba₇Al₆₄O₁₀₃ from the Materials Project", "solid BaAl₄ from the Materials Project", "solid BaF₂ from the Materials Project"]}}, "ground_state": {"method": "r²SCAN", "program": "our DFT code", "energy_above_hull_meV_per_atom": 40, "magnetic_order": "none"}, "notes_on_the_results": {"notes": ["Charges from +1 to −1 were calculated, in a supercell of 96 atoms whose images lie 9.8 Å apart. There, at one mean-value k-point, away from Γ, VASP relaxed 13 defect structures with PBEsol, and then, with r²SCAN, the best at each charge that the defect held. A relaxation stops, often at its first step in the second functional, once it is predicted to gain under 4 meV more in the first or 8 meV in the second, and that gain is counted. One that runs out of steps may have up to 50 meV left. The size correction (after Kumagai and Oba) uses a static permittivity of 8.6 to 16.8 by axis. Of three sites it is on the one that is lowest at a charge of +1, by 0.05 and 1.08 eV in PBEsol. Its other charges were started only there, and on another site its levels may differ. Of the four sites that O has, only three were calculated.", "Aligned by the mean electrostatic potential, HSE06's valence-band top lies 0.82 eV below r²SCAN's, and its conduction-band bottom 0.17 eV above r²SCAN's, whose gap is 5.05 eV with the supercell's settings. Unless it is said below, a deep level stays put while those edges move, so its depth changes by that edge's shift.", "The level (+1/−1) is where those two charges cross, but the charge 0 may be stable between them, since the search for a trapped electron found only one that has at most a quarter of its orbital on any one atom, and whose depth this method can't give. Such a carrier can still be a small polaron that one atom shares with its neighbours. By r²SCAN or r²SCAN+rVV10, with the self-interaction taken out, most that we examined had over two thirds of their orbital on seven atoms. The charge of −1 may not be stable at all, since the state at a charge of 0 may lie lower.", "At a charge of +1, it has 2 Al at 1.80 Å, where O had 2 Al at 1.73 Å. At a charge of −1, it has 2 Al at 1.95 to 2.17 Å and 1 Ba at 2.51 Å, where O had 2 Al at 1.73 Å, and lies 1.3 Å off the site, and 2 O atoms have moved 0.9 Å off their sites.", "These energies put the crystal 40 meV per atom above its competing phases of other formulas, so it is taken as level with them, which narrows the chemical potentials' range or fixes them.", "These further numbers aren't settled. A state at a charge of 0 isn't counted, since a carrier might trap itself more deeply. If it is counted, then by r²SCAN's own states, at +1, 0 and −1, the metastable (+1/0) lies 0.15 eV below the conduction-band bottom. At a charge of 0 the search for a trapped electron found one that is bound by 0.94 eV, but only 18% of it lies on its leading atom. The distortion that traps the electron costs 3.00 eV, so that its light would peak at 2.10 eV.", "F₂ and O₂ are taken as no richer than at 1000 K and 1 bar, and all else is at 0 K. With the Fermi level less than 3.65 eV above the valence-band top its energy is below zero, so it would form until it had pushed the Fermi level back.", "Only the nearest neighbours are listed, so longer bonds may be left out. HSE06 often makes so wide a gap too narrow, by a few tenths of an eV or, in the widest, by over 2 eV, so levels may lie further from one edge or both than is given, and one just inside the true gap may be missed. The edges' error also passes into the formation energies of charged states, and of those with a shallow or localised carrier.", "The remaining notes are on the crystal's structure and ground state.", "The crystal's relaxation began in space group Pmc2_1 with 48 atoms in the primitive cell, and ended within 0.03 Å of the higher symmetry of space group Pnma.", "Another structure of this formula, one built by analogy with a form of SrAl₄O₇, in space group C2/c, lies 24 meV per atom below the crystal."]}, "run_times": {"this_property": ["Our DFT code, r²SCAN single point (48 atoms, 16 k-points): 42 s on 4 vCPUs (Intel Xeon).", "Our DFT code, r²SCAN single point (48 atoms, 72 k-points): 41 s on 16 vCPUs (Intel Xeon).", "Our DFT code, HSE06 single point with band energies (48 atoms, 8 k-points, bands at 1 k-point): 91 s on 32 vCPUs (AMD EPYC).", "Our DFT code, r²SCAN single point with band energies (48 atoms, 32 k-points, bands at 4 k-points): 15 s on 16 vCPUs (AMD EPYC).", "Our DFT code, r²SCAN DFPT Γ-point phonons, permittivity and Born charges with their ground state (48 atoms, 16 k-points, further k-points of its own for the field's response): 4.8 min on 16 vCPUs (Intel Xeon).", "pydefect, finite-size charge corrections, 15 runs: 2 to 3 s each on 4 vCPUs, summing to 33 s.", "Its runs, timed or not, include those on the perfect crystal, and any on an element, but not those behind its hull of competing phases."]}}